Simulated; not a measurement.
{"material": "amorphous SiO₂/largely crystalline HfO₂ with an oxide layer of 75% Ga and 25% Sm", "family": "dipole layers between amorphous silica and largely crystalline hafnia", "design": {"dopant": "Ga", "codopant": "Sm", "share": 25}, "added_cations_1e14_per_cm2": {"Ga": 5.44, "Sm": 1.81}, "method": "Learned potentials made this structure. NEP89 quenched the two films, and PET-MAD relaxed them, and then, with every mass set to 25 u, melted the middle of the stack at 5000 K, held it at 3200 K for 4.5 ps, cooled it to 1400 K in 9 ps and then to 100 K, and relaxed it. r²SCAN in our DFT code at 500 eV (PAW, Γ point, dipole correction) then relaxed it for up to 12 steps, towards 0.12 eV/Å. Atoms tagged 0 stayed where the potentials put them, and those tagged 2 moved as one body. The undoped stacks' and crystalline oxides' values were calculated beforehand in our DFT code, with the same PAW files. A threshold shift is the vacuum step of a blank, which is the same stack with a layer of HfO₂, less this stack's. The learned potential is poor for open 4f shells, so it melted Y in place of Sm, and only the DFT relaxation tells the two apart. There Sm is trivalent, with its 4f electrons held in the core, so their levels are left out of the gap.", "check_against_measurements": "This method missed its check: for six elements, differences between mean shifts were 0.32 V off, where 0.25 was allowed and predicting no change gives 0.44. That supports a large change's direction, and not its size. The other quantities are unchecked. No measured shift was compared for Ga. No measured shift was compared for Sm.", "limits": "There is no silicon channel, gate metal or fixed charge, and the layer was put at the interface by hand. The potentials have no explicit long-range electrostatics. PET-MAD's energies favour large dipoles more than r²SCAN's do, so it probably exaggerates differences between layers. The slab's free faces can set its gap. The melt's height is fixed by an assumed volume for each oxide, which the added thickness mostly repeats.", "note": "This is one small glass. Its step scatters from glass to glass by 0.6 to 1.2 V, depending on the layer, so only the mean of many is a prediction. A state's shares are as our DFT code divides it among the atoms, and another division would give other shares.", "caution": "Some of these results are doubtful; see the notes after them.", "zero_of_the_shifts": "The blank only adds HfO₂ to HfO₂, which should shift nothing, yet its vacuum step lies 0.26 ± 0.05 V from that of the stack with no layer, for an unknown cause. So the zero of these shifts is unsure by about that much, and those from the blank were mostly more negative than the measured ones. This layer's mean shift is negative from the blank and positive from the stack with no layer, so the calculation doesn't show which way it moves a threshold.", "threshold_shift_of_all_cells_V": {"mean": -0.118, "standard_error": 0.086, "cells": 127, "mean_from_the_stack_with_no_layer": 0.145}, "r2SCAN": {"vacuum_step_hafnia_less_silica_eV": -0.427, "slab_gap_eV": 3.907, "highest_filled_state_shares": {"Si": 0.0, "O": 0.95, "Hf": 0.05, "Sm": 0.0, "Ga": 0.0}, "lowest_empty_state_shares": {"Si": 0.09, "O": 0.62, "Hf": 0.04, "Sm": 0.04, "Ga": 0.2}, "threshold_shift_V": -0.821, "largest_force_left_eV_per_angstrom": 0.115, "dopants": {"Ga": {"effective_coordination_number": 4.26, "oxygen_bond_angstrom": 1.874, "share_of_its_oxygens_on_Si": 0.55, "share_of_its_oxygens_on_Hf": 0.45}, "Sm": {"effective_coordination_number": 5.06, "oxygen_bond_angstrom": 2.3, "share_of_its_oxygens_on_Si": 0.44, "share_of_its_oxygens_on_Hf": 0.56}}, "Si_O_Si_bridges": 40, "oxygens_on_one_Si": 16, "O_O_bonds": 0}, "structure_from_the_learned_potentials": {"cell_angstrom": [10.5, 10.5, 29.0], "elements": "Si O O O O O O Si O Si O O Si O Si Si O O O O O O O Si O Si Si Si O Si O O Si O Si O O O Si Si O O O O O O Si Si O O O O O O Si Si O O O O O Si Si O O O O Si O Si O Si Hf O O Hf O O Hf Hf Hf O O Hf O O Hf O O O O O O Hf Hf O O Hf O O O O O O O O Hf O O Hf O O Hf Hf O O Hf O O O O O O Hf O Hf O O O Hf O O O Hf Hf Hf Hf O O O O O Hf Hf Sm O O O O Ga Ga O O O Ga O O O O Ga O Ga Sm Ga", "tags": "11101010101011101001100101010110001111101001011000011100110100110100000121111222111222112121221211121112111222122122121122212111121221212121222211111111111111111111", "positions_angstrom": [[7.677, 2.299, 10.85], [3.389, 9.217, 14.182], [4.274, 6.922, 13.152], [4.388, 4.452, 6.217], [2.311, 7.988, 11.909], [7.135, 4.186, 6.15], [1.588, 2.202, 11.771], [8.097, 5.47, 6.526], [7.143, 2.213, 12.361], [2.338, 1.19, 5.962], [6.641, 1.381, 9.948], [5.652, 2.505, 7.595], [5.389, 7.951, 9.771], [6.815, 8.668, 10.084], [6.486, 4.732, 14.107], [0.326, 8.301, 8.587], [6.398, 8.505, 15.001], [5.387, 7.601, 8.195], [7.51, 8.94, 7.128], [4.092, 1.75, 12.318], [6.644, 5.947, 15.204], [2.685, 3.723, 7.93], [7.8, 0.941, 7.719], [0.218, 2.72, 10.861], [9.202, 10.196, 5.573], [2.964, 1.372, 11.292], [0.176, 9.542, 5.904], [2.967, 7.852, 13.38], [9.549, 5.746, 5.825], [10.025, 7.316, 17.31], [7.696, 6.293, 10.225], [5.148, 8.707, 5.933], [6.307, 1.23, 8.366], [0.181, 9.492, 7.518], [2.633, 8.931, 10.641], [5.822, 5.004, 12.662], [9.51, 8.207, 9.613], [3.344, 4.922, 11.588], [7.396, 5.052, 9.259], [5.132, 10.328, 6.189], [6.263, 2.251, 17.148], [1.743, 5.409, 5.989], [5.978, 4.854, 8.431], [0.161, 4.09, 11.754], [0.517, 6.892, 7.796], [3.334, 1.906, 9.797], [4.614, 5.847, 11.978], [0.481, 6.482, 6.222], [0.49, 7.967, 5.437], [2.345, 2.781, 5.504], [3.814, 0.568, 5.644], [4.164, 8.936, 10.147], [1.652, 8.551, 9.448], [9.307, 1.928, 10.945], [2.765, 4.144, 6.359], [6.256, 7.944, 6.864], [7.666, 3.747, 10.161], [5.089, 6.601, 10.637], [8.501, 5.274, 8.101], [1.072, 7.205, 16.877], [6.557, 0.323, 5.527], [7.849, 10.387, 6.457], [5.175, 2.448, 15.916], [8.297, 8.002, 12.106], [1.267, 0.123, 5.332], [0.819, 2.672, 9.381], [5.297, 0.058, 7.815], [2.272, 2.344, 8.675], [1.971, 1.234, 7.545], [5.749, 4.013, 7.041], [7.004, 6.656, 6.246], [8.169, 7.825, 10.512], [9.918, 2.245, 23.233], [2.46, 9.24, 18.19], [7.544, 7.677, 20.021], [5.412, 5.778, 19.586], [6.967, 0.461, 19.945], [3.52, 3.994, 23.659], [2.078, 7.492, 22.138], [4.668, 5.742, 23.226], [8.384, 4.615, 18.686], [4.408, 1.11, 18.971], [3.734, 2.754, 16.544], [9.916, 5.744, 23.241], [5.918, 5.743, 21.641], [5.96, 0.492, 23.607], [10.428, 1.986, 19.688], [1.944, 7.232, 14.444], [8.768, 7.495, 23.668], [8.396, 2.465, 18.76], [8.772, 0.501, 23.667], [1.05, 2.154, 18.12], [8.769, 3.993, 23.663], [4.667, 9.24, 23.231], [7.963, 9.399, 19.074], [0.668, 9.237, 21.656], [10.012, 4.085, 19.776], [9.585, 10.397, 15.71], [9.687, 0.096, 19.695], [0.711, 3.996, 23.606], [9.831, 6.082, 18.362], [2.084, 3.877, 20.107], [4.637, 3.898, 19.162], [3.196, 9.241, 21.844], [2.094, 4.772, 17.83], [8.766, 9.929, 14.08], [1.035, 5.487, 19.464], [8.447, 2.245, 21.844], [0.712, 0.494, 23.606], [7.333, 7.494, 22.134], [9.414, 1.89, 15.505], [3.52, 7.492, 23.658], [9.919, 9.244, 23.243], [5.833, 7.308, 16.592], [8.446, 9.246, 21.857], [3.192, 5.743, 21.842], [6.067, 2.217, 19.411], [0.674, 2.243, 21.65], [3.936, 6.912, 16.284], [4.508, 7.476, 19.186], [0.666, 5.747, 21.654], [3.199, 2.241, 21.849], [5.961, 3.999, 23.606], [2.886, 2.933, 18.402], [3.52, 0.49, 23.662], [4.445, 9.516, 18.596], [1.728, 0.565, 20.089], [6.313, 8.916, 17.92], [1.787, 3.862, 14.127], [7.334, 0.495, 22.139], [1.542, 7.411, 19.992], [8.445, 5.745, 21.853], [5.96, 7.489, 23.602], [2.44, 8.635, 16.143], [7.331, 3.996, 22.134], [0.896, 9.344, 19.544], [4.667, 2.242, 23.238], [4.291, 9.579, 16.56], [5.921, 2.249, 21.656], [8.819, 7.274, 16.239], [0.71, 7.495, 23.616], [5.921, 9.238, 21.649], [2.082, 3.992, 22.133], [2.083, 0.491, 22.135], [10.047, 3.445, 14.072], [10.347, 5.116, 15.307], [6.972, 4.126, 20.033], [8.078, 4.428, 13.968], [0.963, 9.869, 15.789], [2.01, 4.102, 12.393], [5.077, 9.784, 14.797], [5.604, 3.603, 14.856], [5.328, 1.163, 14.868], [8.293, 0.157, 17.205], [8.176, 2.092, 16.944], [2.348, 10.412, 11.19], [5.904, 9.972, 12.982], [9.858, 8.677, 18.185], [6.617, 5.917, 18.008], [7.428, 8.96, 13.389], [8.304, 4.094, 16.785], [5.719, 1.286, 12.947], [2.028, 5.402, 15.733], [8.56, 5.528, 15.572]]}, "structure_after_r2SCAN": {"cell_angstrom": [10.5, 10.5, 29.0], "elements": "Si O O O O O O Si O Si O O Si O Si Si O O O O O O O Si O Si Si Si O Si O O Si O Si O O O Si Si O O O O O O Si Si O O O O O O Si Si O O O O O Si Si O O O O Si O Si O Si Hf O O Hf O O Hf Hf Hf O O Hf O O Hf O O O O O O Hf Hf O O Hf O O O O O O O O Hf O O Hf O O Hf Hf O O Hf O O O O O O Hf O Hf O O O Hf O O O Hf Hf Hf Hf O O O O O Hf Hf Sm O O O O Ga Ga O O O Ga O O O O Ga O Ga Sm Ga", "tags": "11101010101011101001100101010110001111101001011000011100110100110100000121111222111222112121221211121112111222122122121122212111121221212121222211111111111111111111", "positions_angstrom": [[7.657, 2.357, 10.862], [3.482, 9.184, 14.146], [4.229, 6.751, 13.223], [4.388, 4.452, 6.217], [2.421, 7.934, 11.882], [7.135, 4.186, 6.15], [1.524, 2.19, 11.747], [8.097, 5.47, 6.526], [7.093, 2.266, 12.356], [2.338, 1.19, 5.962], [6.655, 1.422, 9.937], [5.652, 2.505, 7.595], [5.392, 8.018, 9.759], [6.82, 8.745, 10.031], [6.641, 4.75, 14.026], [0.326, 8.301, 8.587], [6.472, 8.568, 14.98], [5.387, 7.601, 8.195], [7.51, 8.94, 7.128], [4.028, 1.731, 12.322], [6.812, 5.974, 15.106], [2.685, 3.723, 7.93], [7.8, 0.941, 7.719], [0.219, 2.784, 10.819], [9.202, 10.196, 5.573], [2.898, 1.349, 11.305], [0.176, 9.542, 5.904], [3.011, 7.818, 13.388], [9.549, 5.746, 5.825], [10.12, 7.328, 17.251], [7.666, 6.36, 10.178], [5.148, 8.707, 5.933], [6.307, 1.23, 8.366], [0.181, 9.492, 7.518], [2.644, 8.926, 10.634], [5.986, 5.064, 12.579], [9.505, 8.233, 9.584], [3.51, 4.836, 11.476], [7.389, 5.086, 9.257], [5.132, 10.328, 6.189], [6.265, 2.328, 17.093], [1.743, 5.409, 5.989], [5.978, 4.854, 8.431], [0.268, 4.206, 11.614], [0.517, 6.892, 7.796], [3.299, 1.876, 9.809], [4.694, 5.829, 11.963], [0.481, 6.482, 6.222], [0.49, 7.967, 5.437], [2.345, 2.781, 5.504], [3.814, 0.568, 5.644], [4.158, 9.01, 10.091], [1.654, 8.528, 9.45], [9.294, 2.025, 10.98], [2.765, 4.144, 6.359], [6.256, 7.944, 6.864], [7.651, 3.806, 10.185], [5.109, 6.719, 10.69], [8.501, 5.274, 8.101], [1.179, 7.213, 16.9], [6.557, 0.323, 5.527], [7.849, 10.387, 6.457], [5.192, 2.565, 15.862], [8.285, 8.065, 12.062], [1.267, 0.123, 5.332], [0.799, 2.658, 9.335], [5.297, 0.058, 7.815], [2.272, 2.344, 8.675], [1.971, 1.234, 7.545], [5.749, 4.013, 7.041], [7.004, 6.656, 6.246], [8.158, 7.884, 10.477], [9.878, 2.27, 23.198], [2.508, 9.267, 18.185], [7.492, 7.675, 19.972], [5.474, 5.854, 19.55], [6.904, 0.454, 19.886], [3.48, 4.019, 23.625], [2.038, 7.518, 22.103], [4.628, 5.767, 23.191], [8.403, 4.638, 18.613], [4.397, 1.208, 18.894], [3.771, 2.986, 16.487], [9.876, 5.769, 23.207], [5.878, 5.768, 21.606], [5.92, 0.517, 23.572], [10.457, 2.026, 19.632], [1.956, 7.278, 14.457], [8.728, 7.521, 23.634], [8.37, 2.479, 18.726], [8.732, 0.526, 23.633], [1.094, 2.192, 18.067], [8.729, 4.018, 23.628], [4.627, 9.265, 23.197], [7.951, 9.43, 19.044], [0.628, 9.263, 21.622], [10.026, 4.103, 19.689], [9.577, 10.267, 15.797], [9.687, 0.122, 19.627], [0.671, 4.021, 23.571], [9.842, 6.135, 18.325], [2.046, 3.853, 20.078], [4.663, 3.96, 19.163], [3.156, 9.266, 21.809], [2.15, 4.819, 17.864], [8.877, 9.894, 14.086], [1.039, 5.515, 19.427], [8.407, 2.271, 21.809], [0.672, 0.52, 23.571], [7.293, 7.52, 22.1], [9.462, 1.769, 15.562], [3.48, 7.518, 23.624], [9.879, 9.269, 23.208], [5.968, 7.294, 16.522], [8.406, 9.272, 21.822], [3.152, 5.768, 21.808], [6.085, 2.277, 19.385], [0.634, 2.268, 21.616], [4.07, 6.978, 16.252], [4.534, 7.52, 19.188], [0.626, 5.772, 21.62], [3.159, 2.267, 21.815], [5.921, 4.024, 23.572], [2.932, 2.954, 18.421], [3.48, 0.516, 23.628], [4.483, 9.557, 18.547], [1.717, 0.6, 20.043], [6.325, 8.9, 17.85], [1.963, 3.86, 13.988], [7.294, 0.521, 22.105], [1.509, 7.448, 19.96], [8.405, 5.771, 21.818], [5.92, 7.514, 23.567], [2.478, 8.68, 16.126], [7.291, 4.021, 22.1], [0.904, 9.374, 19.499], [4.627, 2.268, 23.204], [4.283, 9.718, 16.528], [5.881, 2.274, 21.621], [8.978, 7.27, 16.11], [0.67, 7.52, 23.581], [5.881, 9.264, 21.614], [2.042, 4.017, 22.099], [2.043, 0.517, 22.101], [10.218, 3.282, 14.071], [10.507, 5.018, 15.304], [7.005, 4.166, 19.992], [8.221, 4.386, 13.899], [1.0, 9.887, 15.782], [2.076, 4.167, 12.262], [5.121, 9.838, 14.808], [5.684, 3.671, 14.768], [5.278, 1.248, 14.848], [8.205, 0.155, 17.214], [8.176, 2.078, 16.914], [2.295, 10.382, 11.211], [5.96, 10.046, 12.997], [9.885, 8.738, 18.047], [6.679, 5.921, 17.942], [7.48, 9.021, 13.383], [8.376, 4.088, 16.72], [5.671, 1.342, 12.947], [2.283, 5.338, 15.713], [8.735, 5.495, 15.492]]}, "notes_on_the_results": {"known_limit": "Where our DFT code holds a lanthanide's 4f shell in the core, it uses pslibrary's PAW files with an added f projector. That projector was set by agreement with VASP, so a repeat in VASP isn't wholly independent. "}, "run_times": ["melt and quench of 2 cells with the learned potential PET-MAD, 64 runs (164 atoms): 2,119 to 5,181 s each on 4 vCPUs (AMD EPYC, Intel Xeon).", "r²SCAN relaxation in our DFT code, 128 runs (164 atoms): 123 to 855 s each on 16 vCPUs (AMD EPYC, Intel Xeon).", "HSE06 single point in our DFT code, 4 runs (164 atoms): 440 to 937 s each on 16 vCPUs (AMD EPYC, Intel Xeon)."]}